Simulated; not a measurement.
{"formula": "Ba3Ag3Zn8", "space_group": "Immm", "property": "optical response and colour of a metal", "method": {"name": "r²SCAN", "program": "dft", "known_error": "In our tests on 21 metals, its reflectance near 633 nm missed the measured one by 4 percentage points in the median, but by 19 to 28 in copper, TiN and AuAl₂, and in an earlier test by 38 in VN."}, "notes": ["The spectrum is that of independent particles, without local fields or spin–orbit coupling. The free electrons' damping isn't calculated, but taken as 0.1 eV. The transitions between bands are smeared by 0.1 eV, and their lifetimes, which would smooth peaks and dips, are left out.", "A reflectance is a flat surface's at normal incidence, and the colour is that of its mirror reflection in daylight. They and ε are means over polarisations. The film is free-standing and has that mean ε, and the sunlight is AM1.5G. The sphere is far smaller than the wavelength, and a value for a range is a mean over photon energy. The dip is the lowest clear local minimum from 390 to 750 nm, and its place is only rough.", "r²SCAN puts the filled d bands of Ag too high, so any transitions from them begin too low, in a true metal by some tenths of an eV.", "The lowest plasmon is taken as the first energy at which ε₁ rises through zero with an ε₂ under 2, or under 5 if that zero is sharp. The strongest peak of energy loss can lie far higher. Over 8 eV ε₁ often grazes zero, so the plasmon can be many eV wide, and another zero could have counted. Its energy hasn't been tested against measurement."], "caution": "The crystal's structure or ground state is in some doubt; see the notes after the results.", "values": {"unscreened_plasma_energy_of_free_electrons_eV": 3.75, "least_unscreened_plasma_energy_over_polarisations_eV": 2.71, "polarisation_of_plasmon_and_onset": "along c", "lowest_plasmon_eV": 8.84, "interband_onset_eV": null, "reflectance_percent": {"450 nm": 54, "550 nm": 53, "633 nm": 58, "650 nm": 58}, "permittivity_at_633_nm": {"ε1": -6.2, "ε2": 14}, "dip_in_reflectance": {"wavelength_nm": 510, "reflectance_percent": 52}, "interband_ε2": {"0.5 eV": 68, "0.75 eV": 36, "1 eV": 26, "1.25 eV": 24, "1.5 eV": 20, "2 eV": 14, "3 eV": 9.0, "5 eV": 4.0}, "plasmonic_quality_−ε1/ε2_at_633_nm": 0.43, "colour_CIELAB": {"L*": 78, "a*": 3, "b*": 0, "C*": 3}, "sunlight_absorbed_by_an_opaque_piece_percent": 38, "daylight_through_a_10_nm_film_percent": 32, "width_of_hyperbolic_range_eV": 0.0, "absorption_of_a_small_sphere_in_water_um2_per_um3": {"400 to 700 nm": 21, "700 to 1350 nm": 6.3}, "mean_interband_ε2_from_800_to_2500_nm": 31}, "structure": {"cell": {"a": 4.51, "b": 11.455, "c": 12.804}, "sites": [["Ba", "2a", 0, 0, 0], ["Ba", "4i", 0, 0, 0.3111], ["Ag", "2d", 0.5, 0, 0.5], ["Ag", "4h", 0, 0.2606, 0.5], ["Zn", "8l", 0, 0.2844, 0.1031], ["Zn", "8l", 0, 0.299, 0.3001]], "relaxed_in": "r²SCAN", "starting_structure": "a calculated one from the Alexandria database"}, "ground_state": {"method": "r²SCAN", "program": "dft", "energy_above_hull_meV_per_atom": 92, "magnetic_order": "none"}, "notes_on_the_results": {"notes": ["The free electrons' plasma energy is 3.75 eV (3.8 along a, 2.7 along b and 4.5 along c). The plasmon is given for light polarised along c, where the crystal conducts best. With the transitions between bands, the lowest plasmon lies at 8.84 eV, where that polarisation's ε₁ rises through zero and ε₂, with the free electrons' part, is 0.97.", "For light polarised along c, the ε₂ of the transitions between bands is already over 1 at 0.3 eV, the lowest energy that is looked at, so no onset is given. A clear window, in which it stays under 1 just above the plasmon, is looked for only where the plasmon lies under 5 eV.", "At 633 nm, by axis, ε is −6.8 + 17i along a, −2.9 + 9.7i along b and −8.7 + 15i along c. Depending on the polarisation, it reflects 60% along a, 49% along b and 63% along c, a contrast of 14 points.", "The absorption of a small sphere of it in water has no strong, clear peak between 0.5 and 5 eV, but rises to 117 μm² per μm³ by 5 eV. The sphere's plasmon needs ε₁ near −3.5 and a small ε₂.", "From 2.48 eV to 3.23 eV, ε₁ is negative for one polarisation and positive for another, and that is the widest of several such stretches. But to count as hyperbolic it has to be larger in size than ε₂ in both, and no such range is 0.05 eV wide. Within that stretch it comes nearest at 2.80 eV, where ε is −5.1 + 12i along a, 0.90 + 8.1i along b and −9.9 + 9.6i along c.", "The remaining notes are on the crystal's structure and ground state.", "The crystal's relaxation moved far from the starting structure."]}, "run_times": {"this_property": ["r²SCAN single point with independent-particle optics (14 atoms, 192 k-points, 201 bands, k·p interpolation between the k-points): 4.7 min on 4 vCPUs (Intel Xeon)."]}}